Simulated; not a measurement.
{"formula": "Sr8Cr3N8", "space_group": "C2/m", "property": "effective masses", "method": {"name": "r²SCAN without spin–orbit coupling or phonons, as the bare bands' conductivity masses, averaged over each edge's carriers at 300 K", "program": "The DFT code and BoltzTraP2 26.3.1"}, "notes": ["A carrier's mass is the harmonic mean over directions.", "The distance to the next band is the least at one k-point, among the states within 0.1 eV of the edge.", "The masses are averaged over magnetic domains.", "The moments are held in their order, which a real crystal may have lost at 300 K. Another order, even of nearly the same energy, can halve or double a heavy mass.", "The magnetic cell is 4 times as large as the crystal's primitive cell. That folds the bands, so the next band can be the same one, brought from another wavevector.", "The remaining notes are on the crystal's structure and ground state.", "r²SCAN can choose the wrong magnetic order, or give one to a crystal that really has none.", "r²SCAN puts the magnetic metals Cr, Fe and Co too low in energy beside many of their compounds, so this crystal's energy above the hull may be too high."], "caution": "Some of these results are doubtful; see the notes after them.", "structure": {"cell": {"a": 19.042, "b": 5.301, "c": 7.594, "beta": 106.91}, "sites": [["Sr", "4i", 0.0975, 0, 0.4498], ["Sr", "4i", 0.1669, 0, 0.9691], ["Sr", "4i", 0.3027, 0, 0.6997], ["Sr", "4i", 0.4696, 0, 0.23], ["Cr", "2a", 0, 0, 0], ["Cr", "4i", 0.3126, 0, 0.2972], ["N", "4i", 0.026, 0, 0.7926], ["N", "4i", 0.2274, 0, 0.3332], ["N", "4i", 0.3182, 0, 0.0779], ["N", "4i", 0.3916, 0, 0.4813]], "relaxed_in": "r²SCAN", "starting_structure": "a calculated one from the Materials Project"}, "values": {"electron_mass_mₑ": 9.5, "electron_masses_by_direction_mₑ": {"at 15° from the normal to the bc plane": 7.1, "along b": 8.0, "at 15° from c": 19}, "electron_density_of_states_mass_mₑ": 7.6, "effective_density_of_conduction_states_at_300_K_per_cm3": 5.2e+20, "distance_to_the_next_conduction_band_of_its_spin_eV": 0.0, "hole_mass_mₑ": 2.7, "hole_masses_by_direction_mₑ": {"along b": 1.9, "at 4° from a": 3.1, "at 4° from the normal to the ab plane": 4.0}, "hole_density_of_states_mass_mₑ": 2.2, "effective_density_of_valence_states_at_300_K_per_cm3": 8.3e+19, "distance_to_the_next_valence_band_of_its_spin_eV": 0.02}, "ground_state": {"method": "r²SCAN", "program": "dft", "energy_above_hull_meV_per_atom": 58, "magnetic_order": "antiferromagnetic"}, "notes_on_the_results": {"notes": ["HSE06 puts a band edge in another valley, so the masses may differ from these.", "The gap of these bands, 0.20 eV, is well under HSE06's, 0.47, but HSE06 can overstate the gaps of such compounds, so either may be the nearer.", "The real crystal may be a metal, without these band edges.", "The remaining notes are on the crystal's structure and ground state.", "In its magnetic order, a distortion shifts atoms by up to 0.02 Å, which is averaged out in the structure that is given.", "Calculated moments can open a gap as narrow as this crystal's in one that is really a metal, as r²SCAN's do in TaSe₂, though a real gap may also be wider."], "on_the_method": {"known_error": "We have no test on magnets or on bands as narrow as its electrons', whose masses depend strongly on the functional, and whose real carriers often hop as small polarons."}}, "run_times": {"this_property": ["r²SCAN single point with band energies, 8 runs (76 atoms, 96 k-points, spin-polarised): from 3.0 min (bands at 1 k-point) to 21 min (bands at 160 k-points) on 16 vCPUs, summing to 84 min.", "BoltzTraP2, band interpolation and Boltzmann transport (76 atoms, 40 bands, 286 irreducible k-points): 7 s on 4 vCPUs (AMD EPYC).", "Together these used 22 vCPU-hours."]}}